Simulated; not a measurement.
{"formula": "Li2VF6", "space_group": "P4_2/mnm", "property": "dielectric response", "method": {"name": "r²SCAN+U (U = 1 eV on V) finite displacements for the vibrations and the Born charges, by forces and Berry phases, and HSE06 perturbation theory for the electronic permittivity, at 0 K, in its magnetic order", "program": "dft", "known_error": "In our tests of this method on magnetic insulators in which HSE06 gave a value, most of them with a U, the electronic permittivity was typically 5% from the measured one (12 crystals, whose mean errors reached 10%), and the static one typically 7% (15, many measured at room temperature, whose mean errors reached 21%)."}, "notes": ["Perturbation theory here doesn't take r²SCAN with spin, so the electronic permittivity is HSE06's, on the same structure.", "The indices and the reflectance, at normal incidence, hold well below the gap and above the vibrations, and the polarisability is by Clausius and Mossotti's relation. A single permittivity is a mean over directions, and the single index and the reflectance follow from the mean electronic permittivity. The principal indices are listed lowest first, and the birefringence is their spread.", "Tensors have x along a and y in the plane of a and b, and a Born tensor is that of the atom at its site's listed position, with a row for each direction of the field. An element's sites are numbered in the structure's order.", "The listed frequencies are harmonic, at Γ and transverse, with each degenerate set given once. Stability away from Γ wasn't calculated.", "The remaining notes are on the crystal's structure and ground state.", "In our tests on five chlorides and bromides, the gap in r²SCAN with a U was up to 1.5 eV too narrow. We have tested no fluoride, whose gap may be several eV too narrow.", "r²SCAN+U can choose the wrong magnetic order, or give one to a crystal that really has none.", "A U can give moments to a compound with one d electron that really has none, as it does the metal SrVO₃, and VO₂, whose ions really pair."], "caution": "Some of these results are doubtful; see the notes after them.", "structure": {"cell": {"a": 4.566, "c": 8.921}, "sites": [["Li", "4e", 0, 0, 0.3321], ["V", "2a", 0, 0, 0], ["F", "4f", 0.2809, 0.2809, 0], ["F", "8j", 0.305, 0.305, 0.3453]], "relaxed_in": "r²SCAN+U (U = 1 eV on V)", "starting_structure": "a calculated one from the Materials Project"}, "values": {"static_permittivity": 8.09, "electronic_permittivity": 2.35, "ionic_permittivity": 5.73, "refractive_index": 1.53, "principal_refractive_indices": [1.529, 1.529, 1.544], "birefringence": 0.015, "reflectance_below_the_gap": 0.044, "electronic_polarisability_Å3_per_formula_unit": 6.9, "static_permittivity_tensor": [[8.45, 0, 0], [0, 8.45, 0], [0, 0, 7.36]], "electronic_permittivity_tensor": [[2.34, 0, 0], [0, 2.34, 0], [0, 0, 2.38]], "born_charges_e": [{"site": "Li", "mean": 1.2, "tensor": [[1.19, 0.06, 0], [0.06, 1.19, 0], [0, 0, 1.23]]}, {"site": "V", "mean": 4.23, "tensor": [[4.23, 0.4, 0], [0.4, 4.23, 0], [0, 0, 4.22]]}, {"site": "F1", "mean": -1.13, "tensor": [[-1.38, -0.76, 0], [-0.76, -1.38, 0], [0, 0, -0.65]]}, {"site": "F2", "mean": -1.09, "tensor": [[-0.96, -0.3, -0.42], [-0.3, -0.96, -0.42], [-0.41, -0.41, -1.35]]}], "infrared_active_frequencies_cm-1": [98, 215, 233, 271, 284, 304, 328, 358, 379, 557, 558, 596], "permittivity_that_each_adds": [0.04, 1.63, 0.61, 0.26, 0.14, 0.25, 1.1, 0.7, 0.02, 0.66, 0.28, 0.03], "other_optical_frequencies_cm-1": [68, 118, 140, 145, 176, 180, 224, 238, 249, 270, 273, 290, 303, 311, 329, 350, 365, 368, 433, 490, 504, 550, 616, 623, 694], "highest_polar_longitudinal_frequency_cm-1": 724}, "ground_state": {"method": "r²SCAN+U", "program": "dft", "energy_above_hull_meV_per_atom": 0, "magnetic_order": "ferromagnetic", "kind_of_order_is_decided_in_this_method": false}, "notes_on_the_results": {"notes": ["Of the 5.73 that the ions add to the mean permittivity, 1.63 comes from the vibration at 215 cm⁻¹ (kinetic energy 53% Li, 34% F and 13% V), 1.10 from that at 328 cm⁻¹ (67% Li and 32% F) and 0.70 from that at 358 cm⁻¹ (82% Li and 17% F). The polar vibrations' mean frequency, weighted by what each adds and taken over inverse squares, is 278 cm⁻¹. That leaves out those under 215 cm⁻¹, which together add only 0.04.", "The lowest optical vibration's kinetic energy is 100% F, and the highest one's 48% F and 47% V.", "Where the gap without exact exchange is narrow or closed, as it is here, HSE06's electronic permittivity can be far off.", "The structure's symmetry forbids piezoelectricity.", "For comparison, the crystal was relaxed again and calculated wholly in PBEsol, with a U of 2.4 eV on V. Its volume there is 1.7% larger. Its gap on the k-mesh is then 1.47 eV. That gives a mean electronic permittivity of 2.56 and a static one of 9.08, with the lowest vibration at 72 cm⁻¹. That relaxation, and any run in PBEsol with phonons or Berry phases, count in this record's times, but not in its values.", "The remaining notes are on the crystal's structure and ground state.", "The magnetic order is undecided, since the lowest states are too close to rank with confidence."]}, "run_times": {"this_property": ["r²SCAN+U finite-difference Γ-point phonons with their ground state (18 atoms, 72 k-points, spin-polarised): 2.0 min on 16 vCPUs (Intel Xeon).", "r²SCAN+U single point with Berry-phase polarisation (18 atoms, 196 k-points, spin-polarised): 19 s on 4 vCPUs (Intel Xeon).", "r²SCAN+U single point with Berry-phase polarisation, 12 runs (18 atoms, 196 k-points, spin-polarised): 10 to 43 s each on 16 vCPUs (AMD EPYC), summing to 4.2 min.", "HSE06 single point (18 atoms, 32 k-points, spin-polarised): 1.9 min on 16 vCPUs (AMD EPYC).", "HSE06 DFPT permittivity and Born charges with their ground state (18 atoms, 32 k-points, further k-points of its own for the field's response, spin-polarised): 1.7 min on 32 vCPUs (Intel Xeon).", "PBEsol+U single point, 5 runs (18 atoms, spin-polarised): from 7 s (36 k-points, light settings) to 21 s (192 k-points) on 4 vCPUs (AMD EPYC), summing to 55 s.", "PBEsol+U search for the lowest filling of the orbitals, 2 runs (18 atoms, 18 k-points, spin-polarised, light settings): 7 to 73 s each on 4 vCPUs (AMD EPYC).", "PBEsol+U relaxation (18 atoms, 75 k-points, spin-polarised, 5 steps): 15 s on 4 vCPUs (AMD EPYC).", "PBEsol+U single point with band energies (18 atoms, 192 k-points, bands at 58 k-points, spin-polarised): 10 s on 16 vCPUs (AMD EPYC).", "PBEsol+U single point with band energies (18 atoms, 192 k-points, bands at 15 k-points, spin-polarised): 16 s on 4 vCPUs (AMD EPYC).", "PBEsol+U DFPT Γ-point phonons, permittivity and Born charges with their ground state (18 atoms, 72 k-points, further k-points of its own for the field's response, spin-polarised): 61 s on 16 vCPUs (Intel Xeon).", "Together these used 3.6 vCPU-hours."]}}